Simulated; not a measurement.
{"formula": "BaP4Te2", "space_group": "Pnma", "property": "point defect", "of": {"defect": "S on P's site", "site": ["P", "4c", 0.0967, 0.25, 0.6659]}, "method": {"name": "DD-RSH-CAM supercell at one k-point, with the atoms held where r²SCAN+rVV10 left them after a search in PBEsol, and corrected for its size", "program": "VASP 6.6.1, with our DFT code for the band gap and the permittivities, and pydefect 0.10.1 for the correction", "known_error": "Seventeen donors' levels were 0.19 eV from measured ones on average, but the six deeper than 0.1 eV were 0.4 off and the worst 1.7."}, "notes": ["Charges from +1 to −1 were calculated, in a supercell of 56 atoms whose images lie 9.6 Å apart. There, at one mean-value k-point, away from Γ, VASP relaxed 13 defect structures with PBEsol, and then, with r²SCAN+rVV10, the best at each charge that the defect held. A relaxation stops, often at its first step in the second functional, once it is predicted to gain under 4 meV more in the first or 8 meV in the second, and that gain is counted. One that runs out of steps may have up to 50 meV left. The size correction (after Kumagai and Oba) uses a static permittivity of 12.2 to 19.5 by axis. Of three sites it is on the one that is lowest at a charge of +1, by 0.48 and 0.55 eV in PBEsol. Its other charges were started only there, and on another site its levels may differ.", "Only the nearest neighbours are listed, so longer bonds may be left out.", "The remaining notes are on the crystal's structure and ground state.", "The gap in r²SCAN+rVV10 is typically 20 to 30% too narrow, by our tests."], "values": {"host_band_gap_eV": 1.72, "stable_charges": [1, -1], "transition_levels": [{"charges": "+1/-1", "above_valence_band_eV": 1.04, "below_conduction_band_eV": 0.68}]}, "structure": {"cell": {"a": 16.564, "b": 6.498, "c": 7.095}, "sites": [["Ba", "4c", 0.1621, 0.25, 0.1003], ["P", "4c", 0.0967, 0.25, 0.6659], ["P", "4c", 0.3785, 0.25, 0.1206], ["P", "8d", 0.0651, 0.0063, 0.4619], ["Te", "4c", 0.2473, 0.25, 0.5952], ["Te", "4c", 0.4373, 0.25, 0.4404]], "relaxed_in": "r²SCAN+rVV10", "starting_structure": "a measured one from the Crystallography Open Database"}, "ground_state": {"method": "r²SCAN+rVV10", "program": "our DFT code", "energy_above_hull_meV_per_atom": 0, "magnetic_order": "none"}, "notes_on_the_results": {"notes": ["VASP then ran DD-RSH-CAM on three of the defect's structures and on the perfect cell, with the atoms held. Those are the states that were stable in r²SCAN or might become so, and the hybrid hasn't tested any other charge. The valence-band top is the perfect cell's highest level, moved by r²SCAN's step from its k-point to the true top, and the gap of 1.7 eV is DD-RSH-CAM's by our DFT code. These values leave out spin–orbit coupling, which narrows the ground state's gap by 0.04 eV. DD-RSH-CAM's share of exact exchange falls from 100% at short range to 10% at long range, which is the inverse of the crystal's electronic permittivity, and is half way between at 0.4 Å.", "As the Fermi level rises through the gap, the defect's charge goes from +1 to −1. (+1/−1) lies 1.04 eV above the valence-band top and 0.68 eV below the conduction-band bottom. It takes more than one electron at once (negative U), and there the charge 0 lies 0.16 eV higher.", "Counting from the valence-band top, the study from r²SCAN+rVV10's energies, in HSE06's gap of 1.7 eV, has (+1/−1) at 0.95 eV. That puts (+1/−1) 0.75 eV below HSE06's conduction-band bottom.", "At a charge of +1, it has 2 P at 2.16 Å, where P had 2 P at 2.21 Å and 1 Te at 2.54 Å (of which 1 Te is now 3.00 Å away). At a charge of −1, it has 1 P at 2.08 Å and 1 Te at 2.67 Å, where P had 2 P at 2.21 Å and 1 Te at 2.54 Å (of which 1 P is now 3.17 Å away), and lies 0.3 Å off the site, and one P atom has moved 0.7 Å away from the defect's site."]}, "run_times": {"this_property": ["Our DFT code, r²SCAN DFPT permittivity and Born charges with their ground state (28 atoms, 32 k-points, further k-points of its own for the field's response): 3.5 min on 16 vCPUs (AMD EPYC).", "Our DFT code, RPA@r²SCAN dielectric matrix at one q-point with its ground state (28 atoms, 2 k-points, 3,186 empty bands, 100 eV screening cutoff): 6.7 min on 16 vCPUs (Intel Xeon).", "Our DFT code, DD-RSH-CAM single point (28 atoms, 18 k-points): 5.4 min on 32 vCPUs (Intel Xeon).", "Our DFT code, DD-RSH-CAM's screened stand-in single point with band energies (28 atoms, 18 k-points, bands at 3 k-points): 6.2 min on 32 vCPUs (Intel Xeon).", "Our DFT code, r²SCAN single point (28 atoms, 18 k-points): 19 s on 4 vCPUs (AMD EPYC).", "Our DFT code, r²SCAN single point (28 atoms, 60 k-points): 16 s on 16 vCPUs (AMD EPYC).", "Our DFT code, r²SCAN single point with band energies, 3 runs (28 atoms, 18 k-points): from 12 s (bands at 11 k-points) to 20 s (bands at 37 k-points) on 16 vCPUs, summing to 47 s.", "Our DFT code, HSE06 single point with band energies (28 atoms, 18 k-points, bands at 3 k-points): 4.2 min on 32 vCPUs (Intel Xeon).", "Our DFT code, r²SCAN single point with band energies (28 atoms, 24 k-points, bands at 4 k-points): 15 s on 16 vCPUs (Intel Xeon).", "Our DFT code, r²SCAN DFPT Γ-point phonons, permittivity and Born charges with their ground state (28 atoms, 32 k-points, further k-points of its own for the field's response): 5.5 min on 16 vCPUs (Intel Xeon).", "pydefect, finite-size charge corrections, 14 runs: 2 to 4 s each on 4 vCPUs, summing to 35 s.", "Its runs, timed or not, include those on the perfect crystal, and the semilocal search for the defect's structures."]}}